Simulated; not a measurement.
{"series": "on β-Si₃N₄(0001) with 6.0 NH₂ and 6.0 NH per nm²: first BCl₃ binds at N–H and loses Cl as HCl; and in this step HY replaces the grafted group's Cl with Y, releasing HCl", "what_changes": "the molecule HY", "about": "These values are gathered from the members' own records, and the series may have further members that aren't given here. A pair of members is compared in the methods that have both. The methods disagree on it if two put it in opposite orders, each by more than any stated margin, and it's otherwise too close to tell if one is within that margin. Signs are counted likewise. A percentage is null where the mean size is within the margin. Agreement between methods doesn't show that they're right.", "quantities": [{"quantity": "the barrier from the lowest earlier minimum on the surface to the saddle, in eV", "methods_and_checks": ["Plane-wave PAW DFT on slabs in the DFT code, with no zero-point terms. A learned potential proposed the structures, r²SCAN+rVV10 converged them, and any other method is a single point on those. This sort of step missed our check against measurements. Against 4 measured apparent activation energies, of silanes with silica's OH and of water with Al–CH₃, with zero-point terms added, r²SCAN+rVV10 was off by 0.27 eV on average (31% of their mean size), and too low in 2. On the same structures the error was 0.26 eV (30%) in HSE06-D3(BJ), 0.28 eV (33%) in rev-vdW-DF2, 0.48 eV (56%) in RPBE. Of 5 differences over 0.3 eV between those cases, r²SCAN+rVV10 had the right sign in 3, and was off by 0.45 eV (55%) on average. One reference was measured in supercritical CO₂, and one is our slope through two measured rates. No barrier of a metal precursor, or on a nitride, was checked. As a rough test of energies, one molecule's ligand exchanges in r²SCAN+rVV10 released this share of a whole cycle's measured heat, which includes the film's condensation: 72% for Al₂O₃. RPBE has no dispersion term, so can put a state that dispersion binds, as it does a large adsorbed molecule, far too high. The methods' agreement is therefore also counted without it. A value “on a cluster” is a hybrid's on the slab, corrected to the named method on a cluster that is cut from it, and so isn't independent of that hybrid's."], "members": [{"member": "NH₃", "r²SCAN+rVV10": 0.36, "CCSD(T) on a cluster": 0.48, "HSE06-D3(BJ)": 0.39, "rev-vdW-DF2": 0.33, "RPBE": 0.34, "ωB97M-V": 0.43}, {"member": "N₂H₄", "r²SCAN+rVV10": 0.57, "CCSD(T) on a cluster": 0.67, "HSE06-D3(BJ)": 0.61, "rev-vdW-DF2": 0.55, "RPBE": 0.67, "ωB97M-V": 0.61}], "agreement": {"margin": 0.03, "all methods but CCSD(T) on a cluster and RPBE": {"on_each_member's_sign": {"agree": 2, "disagree": 0}, "on_each_pair's_order": {"agree": 1, "disagree": 0}}, "all methods": {"on_each_member's_sign": {"agree": 2, "disagree": 0}, "on_each_pair's_order": {"agree": 1, "disagree": 0}}, "HSE06-D3(BJ) against r²SCAN+rVV10": {"on_each_member's_sign": {"agree": 2, "disagree": 0}, "on_each_pair's_order": {"agree": 1, "disagree": 0}, "mean_difference": 0.035, "mean_absolute_difference_as_percent_of_the_mean_size": 7.5, "mean_absolute_difference_in_changes_between_members_as_percent_of_their_mean_size": 4.8}, "rev-vdW-DF2 against r²SCAN+rVV10": {"on_each_member's_sign": {"agree": 2, "disagree": 0}, "on_each_pair's_order": {"agree": 1, "disagree": 0}, "mean_difference": -0.025, "mean_absolute_difference_as_percent_of_the_mean_size": 5.4, "mean_absolute_difference_in_changes_between_members_as_percent_of_their_mean_size": 4.8}, "ωB97M-V against r²SCAN+rVV10": {"on_each_member's_sign": {"agree": 2, "disagree": 0}, "on_each_pair's_order": {"agree": 1, "disagree": 0}, "mean_difference": 0.055, "mean_absolute_difference_as_percent_of_the_mean_size": 11.8, "mean_absolute_difference_in_changes_between_members_as_percent_of_their_mean_size": 14.3}, "CCSD(T) on a cluster against r²SCAN+rVV10": {"on_each_member's_sign": {"agree": 2, "disagree": 0}, "on_each_pair's_order": {"agree": 1, "disagree": 0}, "mean_difference": 0.11, "mean_absolute_difference_as_percent_of_the_mean_size": 23.7, "mean_absolute_difference_in_changes_between_members_as_percent_of_their_mean_size": 9.5}, "RPBE against r²SCAN+rVV10": {"on_each_member's_sign": {"agree": 2, "disagree": 0}, "on_each_pair's_order": {"agree": 1, "disagree": 0}, "mean_difference": 0.04, "mean_absolute_difference_as_percent_of_the_mean_size": 12.9, "mean_absolute_difference_in_changes_between_members_as_percent_of_their_mean_size": 57.1}}}, {"quantity": "the largest rise on the whole way from the reactants to the products, any desorption included, in eV", "methods_and_checks": ["Plane-wave PAW DFT on slabs in the DFT code, with no zero-point terms. A learned potential proposed the structures, r²SCAN+rVV10 converged them, and any other method is a single point on those. This sort of step missed our check against measurements. Against 4 measured apparent activation energies, of silanes with silica's OH and of water with Al–CH₃, with zero-point terms added, r²SCAN+rVV10 was off by 0.27 eV on average (31% of their mean size), and too low in 2. On the same structures the error was 0.26 eV (30%) in HSE06-D3(BJ), 0.28 eV (33%) in rev-vdW-DF2, 0.48 eV (56%) in RPBE. Of 5 differences over 0.3 eV between those cases, r²SCAN+rVV10 had the right sign in 3, and was off by 0.45 eV (55%) on average. One reference was measured in supercritical CO₂, and one is our slope through two measured rates. No barrier of a metal precursor, or on a nitride, was checked. As a rough test of energies, one molecule's ligand exchanges in r²SCAN+rVV10 released this share of a whole cycle's measured heat, which includes the film's condensation: 72% for Al₂O₃. RPBE has no dispersion term, so can put a state that dispersion binds, as it does a large adsorbed molecule, far too high. The methods' agreement is therefore also counted without it. A value “on a cluster” is a hybrid's on the slab, corrected to the named method on a cluster that is cut from it, and so isn't independent of that hybrid's."], "members": [{"member": "NH₃", "r²SCAN+rVV10": 1.18, "CCSD(T) on a cluster": 0.99, "HSE06-D3(BJ)": 1.22, "rev-vdW-DF2": 1.09, "RPBE": 0.54, "ωB97M-V": 1.06}, {"member": "N₂H₄", "r²SCAN+rVV10": 0.87, "CCSD(T) on a cluster": 0.82, "HSE06-D3(BJ)": 0.83, "rev-vdW-DF2": 0.76, "RPBE": 0.67, "ωB97M-V": 0.8}], "agreement": {"margin": 0.03, "all methods but CCSD(T) on a cluster and RPBE": {"on_each_member's_sign": {"agree": 2, "disagree": 0}, "on_each_pair's_order": {"agree": 1, "disagree": 0}}, "all methods": {"on_each_member's_sign": {"agree": 2, "disagree": 0}, "on_each_pair's_order": {"agree": 0, "disagree": 1}}, "HSE06-D3(BJ) against r²SCAN+rVV10": {"on_each_member's_sign": {"agree": 2, "disagree": 0}, "on_each_pair's_order": {"agree": 1, "disagree": 0}, "mean_difference": 0.0, "mean_absolute_difference_as_percent_of_the_mean_size": 3.9, "mean_absolute_difference_in_changes_between_members_as_percent_of_their_mean_size": 25.8}, "rev-vdW-DF2 against r²SCAN+rVV10": {"on_each_member's_sign": {"agree": 2, "disagree": 0}, "on_each_pair's_order": {"agree": 1, "disagree": 0}, "mean_difference": -0.1, "mean_absolute_difference_as_percent_of_the_mean_size": 9.8, "mean_absolute_difference_in_changes_between_members_as_percent_of_their_mean_size": 6.5}, "ωB97M-V against r²SCAN+rVV10": {"on_each_member's_sign": {"agree": 2, "disagree": 0}, "on_each_pair's_order": {"agree": 1, "disagree": 0}, "mean_difference": -0.095, "mean_absolute_difference_as_percent_of_the_mean_size": 9.3, "mean_absolute_difference_in_changes_between_members_as_percent_of_their_mean_size": 16.1}, "CCSD(T) on a cluster against r²SCAN+rVV10": {"on_each_member's_sign": {"agree": 2, "disagree": 0}, "on_each_pair's_order": {"agree": 1, "disagree": 0}, "mean_difference": -0.12, "mean_absolute_difference_as_percent_of_the_mean_size": 11.7, "mean_absolute_difference_in_changes_between_members_as_percent_of_their_mean_size": 45.2}, "RPBE against r²SCAN+rVV10": {"on_each_member's_sign": {"agree": 2, "disagree": 0}, "on_each_pair's_order": {"agree": 0, "disagree": 1}, "mean_difference": -0.42, "mean_absolute_difference_as_percent_of_the_mean_size": 41.0, "mean_absolute_difference_in_changes_between_members_as_percent_of_their_mean_size": 141.9}}}, {"quantity": "the saddle's energy from the gas, in eV", "methods_and_checks": ["Plane-wave PAW DFT on slabs in the DFT code, with no zero-point terms. A learned potential proposed the structures, r²SCAN+rVV10 converged them, and any other method is a single point on those. This sort of step missed our check against measurements. Against 4 measured apparent activation energies, of silanes with silica's OH and of water with Al–CH₃, with zero-point terms added, r²SCAN+rVV10 was off by 0.27 eV on average (31% of their mean size), and too low in 2. On the same structures the error was 0.26 eV (30%) in HSE06-D3(BJ), 0.28 eV (33%) in rev-vdW-DF2, 0.48 eV (56%) in RPBE. Of 5 differences over 0.3 eV between those cases, r²SCAN+rVV10 had the right sign in 3, and was off by 0.45 eV (55%) on average. One reference was measured in supercritical CO₂, and one is our slope through two measured rates. No barrier of a metal precursor, or on a nitride, was checked. As a rough test of energies, one molecule's ligand exchanges in r²SCAN+rVV10 released this share of a whole cycle's measured heat, which includes the film's condensation: 72% for Al₂O₃. RPBE has no dispersion term, so can put a state that dispersion binds, as it does a large adsorbed molecule, far too high. The methods' agreement is therefore also counted without it. A value “on a cluster” is a hybrid's on the slab, corrected to the named method on a cluster that is cut from it, and so isn't independent of that hybrid's."], "members": [{"member": "NH₃", "r²SCAN+rVV10": -0.56, "CCSD(T) on a cluster": -0.4, "HSE06-D3(BJ)": -0.51, "rev-vdW-DF2": -0.48, "RPBE": 0.04, "ωB97M-V": -0.47}, {"member": "N₂H₄", "r²SCAN+rVV10": -0.59, "CCSD(T) on a cluster": -0.46, "HSE06-D3(BJ)": -0.5, "rev-vdW-DF2": -0.49, "RPBE": 0.28, "ωB97M-V": -0.51}], "agreement": {"margin": 0.03, "all methods but CCSD(T) on a cluster and RPBE": {"on_each_member's_sign": {"agree": 2, "disagree": 0}, "on_each_pair's_order": {"agree": 0, "disagree": 0, "too_close_to_tell": 1}}, "all methods": {"on_each_member's_sign": {"agree": 0, "disagree": 2}, "on_each_pair's_order": {"agree": 0, "disagree": 1}}, "HSE06-D3(BJ) against r²SCAN+rVV10": {"on_each_member's_sign": {"agree": 2, "disagree": 0}, "on_each_pair's_order": {"agree": 0, "disagree": 0, "too_close_to_tell": 1}, "mean_difference": 0.07, "mean_absolute_difference_as_percent_of_the_mean_size": 12.2, "mean_absolute_difference_in_changes_between_members_as_percent_of_their_mean_size": null}, "rev-vdW-DF2 against r²SCAN+rVV10": {"on_each_member's_sign": {"agree": 2, "disagree": 0}, "on_each_pair's_order": {"agree": 0, "disagree": 0, "too_close_to_tell": 1}, "mean_difference": 0.09, "mean_absolute_difference_as_percent_of_the_mean_size": 15.7, "mean_absolute_difference_in_changes_between_members_as_percent_of_their_mean_size": null}, "ωB97M-V against r²SCAN+rVV10": {"on_each_member's_sign": {"agree": 2, "disagree": 0}, "on_each_pair's_order": {"agree": 0, "disagree": 0, "too_close_to_tell": 1}, "mean_difference": 0.085, "mean_absolute_difference_as_percent_of_the_mean_size": 14.8, "mean_absolute_difference_in_changes_between_members_as_percent_of_their_mean_size": null}, "CCSD(T) on a cluster against r²SCAN+rVV10": {"on_each_member's_sign": {"agree": 2, "disagree": 0}, "on_each_pair's_order": {"agree": 0, "disagree": 0, "too_close_to_tell": 1}, "mean_difference": 0.145, "mean_absolute_difference_as_percent_of_the_mean_size": 25.2, "mean_absolute_difference_in_changes_between_members_as_percent_of_their_mean_size": null}, "RPBE against r²SCAN+rVV10": {"on_each_member's_sign": {"agree": 0, "disagree": 2}, "on_each_pair's_order": {"agree": 0, "disagree": 0, "too_close_to_tell": 1}, "mean_difference": 0.735, "mean_absolute_difference_as_percent_of_the_mean_size": 127.8, "mean_absolute_difference_in_changes_between_members_as_percent_of_their_mean_size": null}}}, {"quantity": "the adsorption energy, in eV", "methods_and_checks": ["Plane-wave PAW DFT on slabs in the DFT code, with no zero-point terms. A learned potential proposed the structures, r²SCAN+rVV10 converged them, and any other method is a single point on those. This sort of step missed our check against measurements. Against 4 measured apparent activation energies, of silanes with silica's OH and of water with Al–CH₃, with zero-point terms added, r²SCAN+rVV10 was off by 0.27 eV on average (31% of their mean size), and too low in 2. On the same structures the error was 0.26 eV (30%) in HSE06-D3(BJ), 0.28 eV (33%) in rev-vdW-DF2, 0.48 eV (56%) in RPBE. Of 5 differences over 0.3 eV between those cases, r²SCAN+rVV10 had the right sign in 3, and was off by 0.45 eV (55%) on average. One reference was measured in supercritical CO₂, and one is our slope through two measured rates. No barrier of a metal precursor, or on a nitride, was checked. As a rough test of energies, one molecule's ligand exchanges in r²SCAN+rVV10 released this share of a whole cycle's measured heat, which includes the film's condensation: 72% for Al₂O₃. RPBE has no dispersion term, so can put a state that dispersion binds, as it does a large adsorbed molecule, far too high. The methods' agreement is therefore also counted without it. A value “on a cluster” is a hybrid's on the slab, corrected to the named method on a cluster that is cut from it, and so isn't independent of that hybrid's."], "members": [{"member": "NH₃", "r²SCAN+rVV10": -0.92, "CCSD(T) on a cluster": -0.88, "HSE06-D3(BJ)": -0.91, "rev-vdW-DF2": -0.81, "RPBE": -0.3, "ωB97M-V": -0.89}, {"member": "N₂H₄", "r²SCAN+rVV10": -1.17, "CCSD(T) on a cluster": -1.13, "HSE06-D3(BJ)": -1.11, "rev-vdW-DF2": -1.04, "RPBE": -0.39, "ωB97M-V": -1.12}], "agreement": {"margin": 0.03, "all methods but CCSD(T) on a cluster and RPBE": {"on_each_member's_sign": {"agree": 2, "disagree": 0}, "on_each_pair's_order": {"agree": 1, "disagree": 0}}, "all methods": {"on_each_member's_sign": {"agree": 2, "disagree": 0}, "on_each_pair's_order": {"agree": 1, "disagree": 0}}, "HSE06-D3(BJ) against r²SCAN+rVV10": {"on_each_member's_sign": {"agree": 2, "disagree": 0}, "on_each_pair's_order": {"agree": 1, "disagree": 0}, "mean_difference": 0.035, "mean_absolute_difference_as_percent_of_the_mean_size": 3.3, "mean_absolute_difference_in_changes_between_members_as_percent_of_their_mean_size": 20.0}, "rev-vdW-DF2 against r²SCAN+rVV10": {"on_each_member's_sign": {"agree": 2, "disagree": 0}, "on_each_pair's_order": {"agree": 1, "disagree": 0}, "mean_difference": 0.12, "mean_absolute_difference_as_percent_of_the_mean_size": 11.5, "mean_absolute_difference_in_changes_between_members_as_percent_of_their_mean_size": 8.0}, "ωB97M-V against r²SCAN+rVV10": {"on_each_member's_sign": {"agree": 2, "disagree": 0}, "on_each_pair's_order": {"agree": 1, "disagree": 0}, "mean_difference": 0.04, "mean_absolute_difference_as_percent_of_the_mean_size": 3.8, "mean_absolute_difference_in_changes_between_members_as_percent_of_their_mean_size": 8.0}, "CCSD(T) on a cluster against r²SCAN+rVV10": {"on_each_member's_sign": {"agree": 2, "disagree": 0}, "on_each_pair's_order": {"agree": 1, "disagree": 0}, "mean_difference": 0.04, "mean_absolute_difference_as_percent_of_the_mean_size": 3.8, "mean_absolute_difference_in_changes_between_members_as_percent_of_their_mean_size": 0.0}, "RPBE against r²SCAN+rVV10": {"on_each_member's_sign": {"agree": 2, "disagree": 0}, "on_each_pair's_order": {"agree": 1, "disagree": 0}, "mean_difference": 0.7, "mean_absolute_difference_as_percent_of_the_mean_size": 67.0, "mean_absolute_difference_in_changes_between_members_as_percent_of_their_mean_size": 64.0}}}, {"quantity": "the reaction energy, in eV", "methods_and_checks": ["Plane-wave PAW DFT on slabs in the DFT code, with no zero-point terms. A learned potential proposed the structures, r²SCAN+rVV10 converged them, and any other method is a single point on those. This sort of step missed our check against measurements. Against 4 measured apparent activation energies, of silanes with silica's OH and of water with Al–CH₃, with zero-point terms added, r²SCAN+rVV10 was off by 0.27 eV on average (31% of their mean size), and too low in 2. On the same structures the error was 0.26 eV (30%) in HSE06-D3(BJ), 0.28 eV (33%) in rev-vdW-DF2, 0.48 eV (56%) in RPBE. Of 5 differences over 0.3 eV between those cases, r²SCAN+rVV10 had the right sign in 3, and was off by 0.45 eV (55%) on average. One reference was measured in supercritical CO₂, and one is our slope through two measured rates. No barrier of a metal precursor, or on a nitride, was checked. As a rough test of energies, one molecule's ligand exchanges in r²SCAN+rVV10 released this share of a whole cycle's measured heat, which includes the film's condensation: 72% for Al₂O₃. RPBE has no dispersion term, so can put a state that dispersion binds, as it does a large adsorbed molecule, far too high. The methods' agreement is therefore also counted without it. A value “on a cluster” is a hybrid's on the slab, corrected to the named method on a cluster that is cut from it, and so isn't independent of that hybrid's."], "members": [{"member": "NH₃", "r²SCAN+rVV10": -0.06, "CCSD(T) on a cluster": -0.09, "HSE06-D3(BJ)": -0.03, "rev-vdW-DF2": -0.04, "RPBE": -0.03, "ωB97M-V": -0.1}, {"member": "N₂H₄", "r²SCAN+rVV10": -0.3, "CCSD(T) on a cluster": -0.32, "HSE06-D3(BJ)": -0.27, "rev-vdW-DF2": -0.28, "RPBE": 0.0, "ωB97M-V": -0.32}], "agreement": {"margin": 0.03, "all methods but CCSD(T) on a cluster and RPBE": {"on_each_member's_sign": {"agree": 1, "disagree": 0, "too_close_to_tell": 1}, "on_each_pair's_order": {"agree": 1, "disagree": 0}}, "all methods": {"on_each_member's_sign": {"agree": 0, "disagree": 0, "too_close_to_tell": 2}, "on_each_pair's_order": {"agree": 0, "disagree": 0, "too_close_to_tell": 1}}, "HSE06-D3(BJ) against r²SCAN+rVV10": {"on_each_member's_sign": {"agree": 1, "disagree": 0, "too_close_to_tell": 1}, "on_each_pair's_order": {"agree": 1, "disagree": 0}, "mean_difference": 0.03, "mean_absolute_difference_as_percent_of_the_mean_size": 16.7, "mean_absolute_difference_in_changes_between_members_as_percent_of_their_mean_size": 0.0}, "rev-vdW-DF2 against r²SCAN+rVV10": {"on_each_member's_sign": {"agree": 2, "disagree": 0}, "on_each_pair's_order": {"agree": 1, "disagree": 0}, "mean_difference": 0.02, "mean_absolute_difference_as_percent_of_the_mean_size": 11.1, "mean_absolute_difference_in_changes_between_members_as_percent_of_their_mean_size": 0.0}, "ωB97M-V against r²SCAN+rVV10": {"on_each_member's_sign": {"agree": 2, "disagree": 0}, "on_each_pair's_order": {"agree": 1, "disagree": 0}, "mean_difference": -0.03, "mean_absolute_difference_as_percent_of_the_mean_size": 16.7, "mean_absolute_difference_in_changes_between_members_as_percent_of_their_mean_size": 8.3}, "CCSD(T) on a cluster against r²SCAN+rVV10": {"on_each_member's_sign": {"agree": 2, "disagree": 0}, "on_each_pair's_order": {"agree": 1, "disagree": 0}, "mean_difference": -0.025, "mean_absolute_difference_as_percent_of_the_mean_size": 13.9, "mean_absolute_difference_in_changes_between_members_as_percent_of_their_mean_size": 4.2}, "RPBE against r²SCAN+rVV10": {"on_each_member's_sign": {"agree": 0, "disagree": 0, "too_close_to_tell": 2}, "on_each_pair's_order": {"agree": 0, "disagree": 0, "too_close_to_tell": 1}, "mean_difference": 0.165, "mean_absolute_difference_as_percent_of_the_mean_size": 91.7, "mean_absolute_difference_in_changes_between_members_as_percent_of_their_mean_size": 112.5}}}]}